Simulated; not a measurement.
{"formula": "Mg3Mn3O4(BO3)2", "space_group": "P1", "property": "band gap and magnetic moments under pressure", "method": {"name": "r²SCAN+U (U = 1.7 eV on Mn), from cells of slightly less and more volume with the shape and atoms relaxed, at 0 K", "program": "dft", "known_error": "In our tests of r²SCAN on nine mostly stiff crystals without moments, the gap's dE/d ln V was on average 1.0 eV from the measured one and its dE/dP 7 meV per GPa, though a soft crystal's error per GPa can be many times that, and those tests say nothing of a magnet's slopes."}, "notes": ["The remaining notes are on the crystal's structure and ground state.", "The crystal's structure is within 0.1 Å of space group P-1.", "In our tests on oxides, the gap in r²SCAN with a U missed measured ones by 0.5 eV on average, and was about as often too wide as too narrow.", "r²SCAN+U can choose the wrong magnetic order, or give one to a crystal that really has none.", "With a U, an order of the d orbitals can distort a crystal far more than it really does."], "caution": "Some of these results are doubtful; see the notes after them.", "structure": {"cell": {"a": 5.485, "b": 6.008, "c": 10.708, "alpha": 90.37, "beta": 95.8, "gamma": 92.16}, "sites": [["Mg", "1a", 0, 0, 0], ["Mg", "1a", 0.0001, 0.5, 0.0006], ["Mg", "1a", 0.2015, 0.7557, 0.7771], ["Mg", "1a", 0.4967, 0.7464, 0.5022], ["Mg", "1a", 0.503, 0.2467, 0.4983], ["Mg", "1a", 0.7978, 0.246, 0.2232], ["Mn", "1a", 0.0002, 0.4961, 0.5012], ["Mn", "1a", 0.2018, 0.2554, 0.7711], ["Mn", "1a", 0.4995, 0.4992, 0.9997], ["Mn", "1a", 0.5002, 0.9996, 0.0002], ["Mn", "1a", 0.8, 0.7475, 0.2299], ["Mn", "1a", 0.9996, 0.9963, 0.4992], ["B", "1a", 0.3004, 0.999, 0.2591], ["B", "1a", 0.3009, 0.4901, 0.259], ["B", "1a", 0.6991, 0.9991, 0.7411], ["B", "1a", 0.7, 0.508, 0.7416], ["O", "1a", 0.0687, 0.0084, 0.1961], ["O", "1a", 0.0687, 0.4927, 0.1961], ["O", "1a", 0.1746, 0.7491, 0.5895], ["O", "1a", 0.1764, 0.2488, 0.5821], ["O", "1a", 0.2509, 0.2699, 0.975], ["O", "1a", 0.2508, 0.7706, 0.9741], ["O", "1a", 0.3335, 0.991, 0.3874], ["O", "1a", 0.3351, 0.4939, 0.3874], ["O", "1a", 0.4922, 0.0025, 0.8077], ["O", "1a", 0.4934, 0.5182, 0.8078], ["O", "1a", 0.507, 0.9991, 0.1927], ["O", "1a", 0.5076, 0.4838, 0.1924], ["O", "1a", 0.6655, 0.0021, 0.6127], ["O", "1a", 0.6655, 0.4992, 0.6133], ["O", "1a", 0.7483, 0.7289, 0.0265], ["O", "1a", 0.7491, 0.2291, 0.0261], ["O", "1a", 0.8232, 0.7425, 0.4183], ["O", "1a", 0.8252, 0.2443, 0.4109], ["O", "1a", 0.9307, 0.9912, 0.8041], ["O", "1a", 0.9321, 0.5069, 0.8047]], "relaxed_in": "r²SCAN+U (U = 1.7 eV on Mn)", "starting_structure": "a calculated one from the Materials Project"}, "values": {"gap_slope_with_pressure_meV_per_GPa": -4.4, "gap_slope_with_log_volume_eV": 0.7, "least_direct_gap_slope_with_log_volume_eV": 0.65, "log_moment_slope_with_log_volume": 0.2, "hydrostatic_bulk_modulus_GPa": 158}, "ground_state": {"method": "r²SCAN+U", "program": "dft", "energy_above_hull_meV_per_atom": 10, "band_gap_eV": 0.84, "magnetic_order": "ferrimagnetic"}, "notes_on_the_results": {"notes": ["With 2% less and more volume (steps of 0.02 in ln V), and the shape and atoms relaxed, in the same magnetic order, the pressure changes by +3.31 and −3.01 GPa, which is a bulk modulus of 158 GPa. Each 1% of volume changes a by 0.33%, b by 0.43% and c by 0.24%, and the angles too.", "The r²SCAN+U gap changes by −12 meV when squeezed and by +16 meV when stretched, so dE/d ln V is 0.70 eV and dE/dP is −4.4 meV per GPa.", "The least direct gap changes by −11 meV when squeezed and by +15 meV when stretched, so its dE/d ln V is 0.65 eV and its dE/dP is −4.1 meV per GPa.", "The integral of the spin density's size, which is 0.73 μB per atom, changes by −0.40% when squeezed and by +0.41% when stretched, so d ln m/d ln V is 0.20.", "A slope of under 1 eV in the volume is within the method's error, so even its sign is unsure.", "The remaining notes are on the crystal's structure and ground state.", "The crystal's relaxation began in space group P2_1/m with 36 atoms in the primitive cell, and didn't keep that symmetry.", "Its opposed Mn moments are equal, as in an antiferromagnet, and it counts as ferrimagnetic only because no symmetry relates their sites."]}, "run_times": {"this_property": ["r²SCAN+U relaxation in a fixed cell, 9 runs (36 atoms, 108 k-points, spin-polarised): from 2.3 min (4 steps) to 4.7 min (5 steps) on 16 vCPUs (AMD EPYC), summing to 32 min.", "r²SCAN+U single point with band energies, 3 runs (36 atoms, 108 k-points, spin-polarised): from 77 s (bands at 57 k-points) to 88 s (bands at 46 k-points) on 16 vCPUs (AMD EPYC), summing to 4.2 min.", "Together these used 9.8 vCPU-hours."]}}